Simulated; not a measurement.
{"formula": "Co2P5O16", "space_group": "P2/c", "property": "relaxed structure and formation energy", "method": {"name": "r²SCAN+U (U = 2.3 eV on Co)", "program": "dft", "known_error": "On oxides and halides with a U in our tests, it missed measured formation enthalpies by 0.03 eV per atom and volumes by 1% on average. Its competing phases and elements may have used any of our builds. Put on one zero, their energies agreed within 0.13 meV per atom in nine of ten, but about one magnetic run in fifty ended in another state."}, "notes": ["A learned potential took the relaxation's first steps, and DFT finished it. No distortion of lower symmetry was looked for, except any that an order of spins or orbitals brings, so the crystal may be unstable against one.", "The hull is built from a list of measured and predicted phases of these elements, in the same method. Most of those were relaxed by a learned potential and then loosely by DFT, which in a few left the potential's cell as it was.", "The energies of the metals with a U, and of O₂, F₂ and Cl₂, each have a shift that is fitted to measured formation enthalpies.", "A label such as P1 counts that element's sites, in the structure's order.", "The formation energy is relative to Co's fitted energy, black P (measured enthalpies usually start from red P or else from white P, which lies higher) and O₂'s fitted energy.", "Our list of phases has no other structure of this formula, so none was compared.", "The relaxed crystal is itself among the listed phases, one from the Materials Project.", "r²SCAN+U can choose the wrong magnetic order, or give one to a crystal that really has none."], "caution": "Some of these results are doubtful; see the notes after them.", "structure": {"cell": {"a": 4.845, "b": 6.545, "c": 18.322, "beta": 91.15}, "sites": [["Co", "4g", 0.2388, 0.1794, 0.4072], ["P", "2e", 0, 0.247, 0.25], ["P", "4g", 0.2532, 0.1289, 0.5747], ["P", "4g", 0.2734, 0.4521, 0.1307], ["O", "4g", 0.0489, 0.0545, 0.9357], ["O", "4g", 0.0775, 0.3471, 0.0791], ["O", "4g", 0.1409, 0.1227, 0.3079], ["O", "4g", 0.2111, 0.4002, 0.2138], ["O", "4g", 0.2225, 0.3099, 0.6332], ["O", "4g", 0.3507, 0.2243, 0.5048], ["O", "4g", 0.4228, 0.4219, 0.3802], ["O", "4g", 0.4395, 0.0232, 0.1119]], "relaxed_in": "r²SCAN+U (U = 2.3 eV on Co)", "before_relaxation": {"source": "a calculated one from the Materials Project", "space_group": "P2/c", "cell": {"a": 4.889, "b": 6.627, "c": 18.512, "beta": 91.18}, "sites": [["Co", "4g", 0.2412, 0.1775, 0.4067], ["P", "2e", 0, 0.2531, 0.25], ["P", "4g", 0.249, 0.1244, 0.5744], ["P", "4g", 0.269, 0.4525, 0.1293], ["O", "4g", 0.0543, 0.0554, 0.9323], ["O", "4g", 0.0702, 0.3472, 0.0785], ["O", "4g", 0.1484, 0.1288, 0.3065], ["O", "4g", 0.2077, 0.4059, 0.2127], ["O", "4g", 0.2258, 0.3105, 0.6313], ["O", "4g", 0.3494, 0.2158, 0.5042], ["O", "4g", 0.4278, 0.42, 0.3825], ["O", "4g", 0.4359, 0.0251, 0.1131]]}}, "values": {"formation_energy_eV_per_atom": -2.033, "energy_above_hull_meV_per_atom": 58, "band_gap_eV": 0.31, "gap_is_direct": false, "least_direct_gap_eV": 0.37, "density_g_per_cm3": 3.02, "volume_Å3_per_atom": 12.63, "magnetic_order": "ferromagnetic", "kind_of_order_is_decided_in_this_method": false, "net_moment_μB_per_formula_unit": 1.0, "dimensions_of_bonding": 3, "is_polar": false, "nearest_neighbours_Å": {"P–O": 1.49, "Co–O": 1.87}, "neighbours": {"Co": "6 O at 1.87 to 1.91 Å [CoO₆ octahedron, angles 85 to 93°]", "P1, P2 and P3": "4 O at 1.49 to 1.61 Å", "O1, O2, O3, O6, O7 and O8": "1 P at 1.49 to 1.55 Å and 1 Co at 1.87 to 1.91 Å (P–O–Co 128 to 140°)", "O4 and O5": "2 P at 1.58 to 1.61 Å (132 to 134° apart)"}, "lowest_mixture_of_other_formulas": [{"formula": "CoP3O9", "space_group": "Pbcm", "share_of_atoms": 0.565, "formation_energy_eV_per_atom": -2.154, "structure_is_from": "the Materials Project"}, {"formula": "CoP2O6", "space_group": "C2/c", "share_of_atoms": 0.391, "formation_energy_eV_per_atom": -2.231, "structure_is_from": "the Materials Project"}, {"formula": "O2", "share_of_atoms": 0.043}], "energy_above_that_mixture_meV_per_atom": 58}, "notes_on_the_results": {"notes": ["Through its 6 O, Co shares corners with 6 P. Through their 4 O, P1 and P3 each share corners with 2 Co and 2 P (P–O–P 132 to 134°). Through its 4 O, P2 shares corners with 3 Co and 1 P (P–O–P 134°).", "The magnetic order is undecided, since the lowest states are too close to rank with confidence.", "The gap depends on the order: in r²SCAN+U and on the same k-points, another state, with opposed spins and no net moment, has a gap that is 0.06 eV wider.", "Occupations of the d shells' natural orbitals, out of 1 for each spin, with U = 2.3 eV on Co: Co, majority 1.00 × 3, 0.31, 0.30 and minority 1.00 × 2, 0.89, 0.31, 0.28.", "The band gap runs from the top of the valence bands at the zone-boundary point k = (0.5, 0, 0) in the majority spin to the bottom of the conduction bands at the zone-boundary point k = (0, 0.5, 0) in the other. The least direct gap within one spin lies at the zone-boundary point k = (0.5, 0, 0). Here k is in the reciprocal axes of the conventional cell.", "Where a spin is spread over several atoms, as here, the gap in r²SCAN+U was mostly from a tenth to nearly all of HSE06's in our tests."]}, "run_times": {"relaxation_and_ground_state": ["The learned potential PET-OMat, first guess at the structure, which DFT may not use (46 atoms): 14 s on 4 vCPUs (AMD EPYC).", "r²SCAN+U single point, 2 runs (46 atoms, 16 k-points, spin-polarised): 73 to 76 s each on 4 vCPUs (Intel Xeon 6975P-C).", "r²SCAN+U single point, 3 runs (spin-polarised): from 16 s (46 atoms, 16 k-points) to 71 s (92 atoms, 32 k-points) on 16 vCPUs (AMD EPYC), summing to 2.3 min.", "r²SCAN+U single point, 2 runs (46 atoms, spin-polarised): 3 s (16 k-points) and 5 s (70 k-points) on one H100 GPU.", "r²SCAN+U search for the lowest filling of the orbitals (46 atoms, 9 k-points, spin-polarised, light settings): 19 min on 4 vCPUs (AMD EPYC 9R45).", "r²SCAN+U search for the lowest filling of the orbitals (46 atoms, 9 k-points, spin-polarised, light settings): 6.0 min on 16 vCPUs (AMD EPYC).", "r²SCAN+U relaxation (46 atoms, 40 k-points, spin-polarised, 9 steps): 7 s on one H100 GPU.", "r²SCAN+U single point, 29 runs: from 8 s (46 atoms, 40 k-points, light settings) to 3.2 min (46 atoms, 140 k-points, spin-polarised) on 16 vCPUs, summing to 25 min.", "r²SCAN+U relaxation, 4 runs (46 atoms): from 26 s (70 k-points, 2 steps) to 4.2 min (60 k-points, spin-polarised, 9 steps) on 16 vCPUs (AMD EPYC), summing to 7.3 min.", "r²SCAN+U single point with band energies, 2 runs (46 atoms, 64 k-points, spin-polarised): 39 s (bands at 11 k-points) and 66 s (bands at 64 k-points) on 16 vCPUs (AMD EPYC).", "Together these used 13 vCPU-hours and 15 s of an H100."]}}